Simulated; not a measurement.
{"series": "Ions by the loss of NCMe from B(NCMe)X3, in the gas", "what_changes": "the ligand X", "about": "These values are gathered from the members' own records, and the series may have further members that aren't given here. A pair of members is compared in the methods that have both. The methods disagree on it if two put it in opposite orders, each by more than any stated margin, and it's otherwise too close to tell if one is within that margin. Signs are counted likewise. A percentage is null where the mean size is within the margin. Agreement between methods doesn't show that they're right.", "quantities": [{"quantity": "the threshold at 0 K of dissociative ionisation, in eV", "methods_and_checks": ["A threshold is the least energy that an electron has to bring for the parts at rest, with no barrier or resonance calculated, and a negative one means that the step gives out energy. Single points in PySCF, in a triple-zeta basis with diffuse functions (quadruple zeta for CCSD(T)), on ωB97X-D3(BJ) structures, with a shared spin–orbit shift and, unless the value is vertical, zero-point energy. A member may never have been made. Each ion has the lowest form that any start reached. Other isomers weren't searched for, and may lie lower. The check that follows covers only the members that are marked as within it. On 16 measured thresholds of dissociative ionisation (of halomethanes, three hydrides and three carbonyls), ωB97M-V is off by a mean of 0.25 eV (2.1%), which passes the limit of 3% that was set beforehand, as do its trends."], "members": [{"member": "e⁻ + BH3(NCMe) → BH3⁺ + MeCN + 2 e⁻ (X = H)", "ωB97M-V": 12.7, "PBE0-D3(BJ)": 12.8, "r²SCAN-D4": 12.75, "B2GP-PLYP-D3(BJ)": 12.66, "CCSD(T)": 12.77}, {"member": "e⁻ + BMe3(NCMe) → BMe3⁺ + MeCN + 2 e⁻ (X = Me)", "ωB97M-V": 9.88, "PBE0-D3(BJ)": 9.81, "r²SCAN-D4": 9.65, "B2GP-PLYP-D3(BJ)": 9.93, "CCSD(T)": 10.11}, {"member": "e⁻ + BF3(NCMe) → BF3⁺ + MeCN + 2 e⁻ (X = F)", "note": "ωB97M-V is 0.39 eV from CCSD(T) for this value, so the main value is unsure.", "ωB97M-V": 15.53, "PBE0-D3(BJ)": 15.4, "r²SCAN-D4": 15.15, "B2GP-PLYP-D3(BJ)": 15.75, "CCSD(T)": 15.91}, {"member": "e⁻ + BCl3(NCMe) → BCl3⁺ + MeCN + 2 e⁻ (X = Cl)", "ωB97M-V": 11.72, "PBE0-D3(BJ)": 11.63, "r²SCAN-D4": 11.48, "B2GP-PLYP-D3(BJ)": 11.73, "CCSD(T)": 11.85}, {"member": "e⁻ + BBr3(NCMe) → BBr3⁺ + MeCN + 2 e⁻ (X = Br)", "ωB97M-V": 10.83, "PBE0-D3(BJ)": 10.75, "r²SCAN-D4": 10.63, "B2GP-PLYP-D3(BJ)": 10.81, "CCSD(T)": 10.91}], "agreement": {"margin": 0.05, "all methods": {"on_each_member's_sign": {"agree": 5, "disagree": 0}, "on_each_pair's_order": {"agree": 10, "disagree": 0}}, "PBE0-D3(BJ) against ωB97M-V": {"on_each_member's_sign": {"agree": 5, "disagree": 0}, "on_each_pair's_order": {"agree": 10, "disagree": 0}, "mean_difference": -0.054, "mean_absolute_difference_as_percent_of_the_mean_size": 0.8, "mean_absolute_difference_in_changes_between_members_as_percent_of_their_mean_size": 3.6}, "r²SCAN-D4 against ωB97M-V": {"on_each_member's_sign": {"agree": 5, "disagree": 0}, "on_each_pair's_order": {"agree": 10, "disagree": 0}, "mean_difference": -0.2, "mean_absolute_difference_as_percent_of_the_mean_size": 1.8, "mean_absolute_difference_in_changes_between_members_as_percent_of_their_mean_size": 6.8}, "B2GP-PLYP-D3(BJ) against ωB97M-V": {"on_each_member's_sign": {"agree": 5, "disagree": 0}, "on_each_pair's_order": {"agree": 10, "disagree": 0}, "mean_difference": 0.044, "mean_absolute_difference_as_percent_of_the_mean_size": 0.6, "mean_absolute_difference_in_changes_between_members_as_percent_of_their_mean_size": 4.5}, "CCSD(T) against ωB97M-V": {"on_each_member's_sign": {"agree": 5, "disagree": 0}, "on_each_pair's_order": {"agree": 10, "disagree": 0}, "mean_difference": 0.178, "mean_absolute_difference_as_percent_of_the_mean_size": 1.5, "mean_absolute_difference_in_changes_between_members_as_percent_of_their_mean_size": 5.8}}}, {"quantity": "the threshold at 0 K of dissociative attachment, with the electron on what remains, in eV", "methods_and_checks": ["A threshold is the least energy that an electron has to bring for the parts at rest, with no barrier or resonance calculated, and a negative one means that the step gives out energy. Single points in PySCF, in a triple-zeta basis with diffuse functions (quadruple zeta for CCSD(T)), on ωB97X-D3(BJ) structures, with a shared spin–orbit shift and, unless the value is vertical, zero-point energy. A member may never have been made. Each ion has the lowest form that any start reached. Other isomers weren't searched for, and may lie lower. Thresholds of attachment aren't checked against measurements."], "members": [{"member": "e⁻ + BF3(NCMe) → BF3⁻ + MeCN (X = F)", "ωB97M-V": 0.89, "PBE0-D3(BJ)": 0.78, "r²SCAN-D4": 0.74, "B2GP-PLYP-D3(BJ)": 0.89, "CCSD(T)": 0.93}, {"member": "e⁻ + BCl3(NCMe) → BCl3⁻ + MeCN (X = Cl)", "ωB97M-V": -0.1, "PBE0-D3(BJ)": -0.19, "r²SCAN-D4": -0.31, "B2GP-PLYP-D3(BJ)": -0.14, "CCSD(T)": -0.19}, {"member": "e⁻ + BBr3(NCMe) → BBr3⁻ + MeCN (X = Br)", "ωB97M-V": -0.33, "PBE0-D3(BJ)": -0.41, "r²SCAN-D4": -0.54, "B2GP-PLYP-D3(BJ)": -0.37, "CCSD(T)": -0.46}], "agreement": {"margin": 0.05, "all methods": {"on_each_member's_sign": {"agree": 3, "disagree": 0}, "on_each_pair's_order": {"agree": 3, "disagree": 0}}, "PBE0-D3(BJ) against ωB97M-V": {"on_each_member's_sign": {"agree": 3, "disagree": 0}, "on_each_pair's_order": {"agree": 3, "disagree": 0}, "mean_difference": -0.0933, "mean_absolute_difference_as_percent_of_the_mean_size": 21.2, "mean_absolute_difference_in_changes_between_members_as_percent_of_their_mean_size": 2.5}, "r²SCAN-D4 against ωB97M-V": {"on_each_member's_sign": {"agree": 3, "disagree": 0}, "on_each_pair's_order": {"agree": 3, "disagree": 0}, "mean_difference": -0.19, "mean_absolute_difference_as_percent_of_the_mean_size": 43.2, "mean_absolute_difference_in_changes_between_members_as_percent_of_their_mean_size": 4.9}, "B2GP-PLYP-D3(BJ) against ωB97M-V": {"on_each_member's_sign": {"agree": 3, "disagree": 0}, "on_each_pair's_order": {"agree": 3, "disagree": 0}, "mean_difference": -0.0267, "mean_absolute_difference_as_percent_of_the_mean_size": 6.1, "mean_absolute_difference_in_changes_between_members_as_percent_of_their_mean_size": 3.3}, "CCSD(T) against ωB97M-V": {"on_each_member's_sign": {"agree": 3, "disagree": 0}, "on_each_pair's_order": {"agree": 3, "disagree": 0}, "mean_difference": -0.06, "mean_absolute_difference_as_percent_of_the_mean_size": 19.7, "mean_absolute_difference_in_changes_between_members_as_percent_of_their_mean_size": 13.9}}}]}